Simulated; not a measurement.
{"formula": "Fe4(C2O4)(PO4)2·2H2O", "space_group": "P2_1/c", "property": "relaxed structure and formation energy", "method": {"name": "r²SCAN+U+rVV10 (U = 2.5 eV on Fe)", "program": "dft", "known_error": "On molecular and organic crystals with hydrogen in our tests, none with a Hubbard U, it put 14 formation energies 0.1 eV per atom below their measured enthalpies, and made volumes 5% too small, on average. Its competing phases and elements may have used any of our builds. Put on one zero, their energies agreed within 0.13 meV per atom in nine of ten, but about one magnetic run in fifty ended in another state."}, "notes": ["A learned potential took the relaxation's first steps, and DFT finished it. No distortion of lower symmetry was looked for, except any that an order of spins or orbitals brings, so the crystal may be unstable against one.", "The hull is built from a list of measured and predicted phases of these elements, in the same method. Most of those were relaxed by a learned potential and then loosely by DFT, which in a few left the potential's cell as it was.", "The energies of the metals with a U, and of O₂, F₂ and Cl₂, each have a shift that is fitted to measured formation enthalpies.", "A label such as Fe1 counts that element's sites, in the structure's order.", "The relaxed crystal is itself among the listed phases, one from the Materials Project.", "In our tests on oxides, the gap in r²SCAN with a U missed measured ones by 0.5 eV on average, and was about as often too wide as too narrow.", "r²SCAN+U+rVV10 can choose the wrong magnetic order, or give one to a crystal that really has none."], "caution": "Some of these results are doubtful; see the notes after them.", "values": {"formation_energy_eV_per_atom": -1.699, "energy_above_hull_meV_per_atom": 30, "band_gap_eV": 2.18, "gap_is_direct": true, "least_direct_gap_eV": 2.18, "density_g_per_cm3": 3.35, "volume_Å3_per_atom": 10.25, "magnetic_order": "antiferromagnetic", "kind_of_order_is_decided_in_this_method": true, "net_moment_μB_per_formula_unit": 0.0, "dimensions_of_bonding": 3, "is_polar": false, "nearest_neighbours_Å": {"H–O": 0.98, "C–O": 1.25, "P–O": 1.53, "Fe–O": 2.01}, "neighbours": {"Fe1": "6 O at 2.01 to 2.53 Å [FeO₆ octahedron, uneven bonds, angles 64 to 107°]", "Fe2": "6 O at 2.01 to 2.30 Å [FeO₆ octahedron, uneven bonds, angles 66 to 113°]", "H1 and H2": "1 O at 0.98 to 0.99 Å, facing 1 O at 1.71 to 1.75 Å (O–H···O 151 to 165°)", "C": "2 O at 1.25 and 1.27 Å (126° apart) and 1 C at 1.54 Å", "P": "4 O (2 at 1.53, 1 at 1.54 and 1 at 1.57 Å)", "O1": "1 P at 1.53 Å and 1 Fe at 2.05 Å (P–O–Fe 104°)", "O2": "1 P at 1.57 Å and 3 Fe (1 at 2.01, 1 at 2.30 and 1 at 2.53 Å)", "O3 and O6": "1 P at 1.53 to 1.54 Å and 2 Fe at 2.01 to 2.19 Å", "O4": "2 H at 0.98 and 0.99 Å (108° apart) and 1 Fe at 2.06 Å", "O5": "1 C at 1.27 Å and 2 Fe at 2.13 and 2.26 Å", "O7": "1 C at 1.25 Å and 1 Fe at 2.14 Å (C–O–Fe 114°)"}, "shortest_distances_of_other_pairs_Å": {"Fe–Fe": 3.48}, "lowest_mixture_of_other_formulas": [{"formula": "Fe3(PO4)2·4H2O", "space_group": "P2_1/c", "share_of_atoms": 0.481, "formation_energy_eV_per_atom": -1.656, "structure_is_from": "the Materials Project"}, {"formula": "FeCO3", "space_group": "C2/c", "share_of_atoms": 0.288, "formation_energy_eV_per_atom": -1.604, "structure_is_from": "the Materials Project"}, {"formula": "Fe2P2O7", "space_group": "P2_1/c", "share_of_atoms": 0.211, "formation_energy_eV_per_atom": -2.219, "structure_is_from": "the Materials Project"}, {"formula": "C", "share_of_atoms": 0.019}], "energy_above_that_mixture_meV_per_atom": 30}, "structure": {"cell": {"a": 7.928, "b": 4.797, "c": 15.601, "beta": 116.02}, "sites": [["Fe", "4e", 0.0762, 0.0298, 0.3624], ["Fe", "4e", 0.3931, 0.5231, 0.3047], ["H", "4e", 0.1362, 0.7593, 0.0215], ["H", "4e", 0.2932, 0.5317, 0.0379], ["C", "4e", 0.4341, 0.1246, 0.9924], ["P", "4e", 0.1886, 0.528, 0.6897], ["O", "4e", 0.0398, 0.6463, 0.5959], ["O", "4e", 0.1508, 0.6674, 0.7706], ["O", "4e", 0.1823, 0.2092, 0.693], ["O", "4e", 0.2105, 0.6691, 0.9923], ["O", "4e", 0.3342, 0.1977, 0.9069], ["O", "4e", 0.3864, 0.6351, 0.7101], ["O", "4e", 0.4373, 0.2374, 0.0652]], "relaxed_in": "r²SCAN+U+rVV10 (U = 2.5 eV on Fe)", "before_relaxation": {"source": "a calculated one from the Materials Project", "space_group": "P2_1/c", "cell": {"a": 8.125, "b": 4.903, "c": 15.821, "beta": 115.68}, "sites": [["Fe", "4e", 0.0663, 0.0411, 0.3594], ["Fe", "4e", 0.3934, 0.5326, 0.304], ["H", "4e", 0.1385, 0.7444, 0.022], ["H", "4e", 0.2869, 0.512, 0.0325], ["C", "4e", 0.4316, 0.1175, 0.9915], ["P", "4e", 0.1931, 0.5209, 0.6922], ["O", "4e", 0.0531, 0.6414, 0.5984], ["O", "4e", 0.1493, 0.659, 0.7706], ["O", "4e", 0.1855, 0.206, 0.6958], ["O", "4e", 0.2033, 0.6499, 0.9891], ["O", "4e", 0.3316, 0.1831, 0.9063], ["O", "4e", 0.3904, 0.6229, 0.7161], ["O", "4e", 0.4306, 0.229, 0.0632]]}}, "notes_on_the_results": {"notes": ["Through its 6 O, each Fe shares edges with 1 Fe and 1 P, and corners with 4 Fe (Fe–O–Fe 122 to 128°) and 2 P. Through its 4 O, P shares edges with 2 Fe, and corners with 4 Fe. That count leaves out C.", "The formation energy is relative to Fe's fitted energy, H₂ molecules, graphite, black P (measured enthalpies usually start from red P or else from white P, which lies higher) and O₂'s fitted energy.", "Learned potentials relaxed some other structures of this formula and put them higher, and DFT didn't calculate them, so one may still be lower.", "Occupations of the d shells' natural orbitals, out of 1 for each spin, with U = 2.5 eV on Fe: Fe1, majority 1.00 × 4, 0.99 and minority 0.99, 0.11, 0.07, 0.04, 0.03; Fe2, majority 1.00 × 3, 0.99 × 2 and minority 0.99, 0.09 × 2, 0.04, 0.03.", "The electrons with a U may settle in several states, and this is the lowest that a search found in this cell.", "The band gap is direct, at the zone-boundary point k = (0, 0.5, 0). Here k is in the reciprocal axes of the conventional cell."]}, "run_times": {"relaxation_and_ground_state": ["The learned potential PET-OMat, first guess at the structure, which DFT may not use (52 atoms): 15 s on 4 vCPUs (AMD EPYC).", "r²SCAN+U+rVV10 single point, 65 runs: from 9 s (52 atoms, 18 k-points, light settings) to 3.0 min (52 atoms, 80 k-points, spin-polarised) on 16 vCPUs (AMD EPYC), summing to 37 min.", "r²SCAN+U+rVV10 search for the lowest filling of the orbitals, 2 runs (52 atoms, 6 k-points, spin-polarised, light settings): 46 s to 3.1 min each on 16 vCPUs (AMD EPYC).", "r²SCAN+U+rVV10 relaxation (52 atoms, 18 k-points, spin-polarised, 8 steps): 49 s on 16 vCPUs (AMD EPYC).", "r²SCAN+U+rVV10 single point with band energies, 2 runs (52 atoms, 80 k-points, spin-polarised): 1.9 min (bands at 36 k-points) and 1.9 min (bands at 20 k-points) on 16 vCPUs (AMD EPYC).", "Together these used 12 vCPU-hours."]}}